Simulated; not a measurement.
{"material": "amorphous Ta₆₇Zr₃₃ oxide", "family": "optical oxide films and glasses", "design": {"base": "Ta", "second": "Zr", "second_percent": 33, "third": null, "third_percent": 0, "fourth": null, "fourth_percent": 0}, "nominal_atomic_percent": {"O": 70.01, "Ta": 20.09, "Zr": 9.9}, "method": "One cell of this glass, which learned potentials quenched from the melt and DFT then relaxed. One cell's values scatter about the glass's. Springs kept the hot anions from pairing. So fast a quench leaves more disorder than a real glass has, and the composition may really crystallise or unmix. VASP then calculated the cells in r²SCAN+rVV10 at one k-point, without spin. A cell counts as relaxed if no force is over 0.15 eV/Å. A learned potential proposes how the ions follow a strain or a field, and directions in which it slides are pinned. That can leave one cell's modulus a fifth too high. The moduli are Voigt's averages, an upper bound. Neighbours are counted within 1.32 times the cation's usual distance to its three nearest anions, and their means are over the cations. The mean bond length averages each kind of bond's median. The formation energy is from the elements' crystals and molecules, whose runs had their own cutoff and k-meshes, with no correction. The electrons' responses are plain r²SCAN's. The spectrum is of independent electrons on a finer mesh, with the empty bands raised by HSE06's shift. Tauc's line is fitted where α is 30,000 to 200,000 per cm, and no gap is given where it ends well below the cells' lowest transitions. The index is at 633 nm, from ε∞ in a finite field, with that spectrum's dispersion.", "check_against_measurements": {"summary": "Against measurements on dense films and bulk glasses of oxides and oxynitrides, this method's mean error, and its root-mean-square error in a change, were: density 1% low and 5% (45 cases); Young's modulus 18% low and 21% (29 cases); index 1% high and 3% (34 cases); dielectric constant κ 3% low and 37% (76 cases); Tauc gap 13% low and 23% (31 cases, and 1 with no value). Over amorphous materials of all sorts, they were 1% high and 2% for 50 bond lengths, and 1% high and 13% for 53 coordination numbers. No formation energy or thermal conductivity was compared.", "properties": {"density": {"bar": "met", "least_change_taken_as_resolved": "12%"}, "Young's modulus": {"bar": "missed, with an error in a change of 21% (23% among films), against a bar of 11% and 64% for predicting no change", "least_change_taken_as_resolved": "26%"}, "refractive index": {"bar": "missed, with an error in a change of 4.1% among films, against a bar of 3.5% and 19% for predicting no change", "least_change_taken_as_resolved": "7%"}, "dielectric constant κ": {"bar": "missed, with an error in a change of 37% (45% among films), against a bar of 15% and 90% for predicting no change", "least_change_taken_as_resolved": "57%"}, "Tauc gap": {"bar": "missed, with an error in a change of 23%, against a bar of 9% and 39% for predicting no change", "least_change_taken_as_resolved": "26%"}, "mean bond length": {"bar": "missed, with an error in a change of 2.7% among films, against a bar of 2% and 22% for predicting no change", "least_change_taken_as_resolved": "4%"}, "mean coordination number": {"bar": "missed, with an error in a change of 13% (15% among films), against a bar of 10% and 69% for predicting no change", "least_change_taken_as_resolved": "17%"}}}, "known_limit": "In the comparison with measurements, five of nine films with much La or Zr had a calculated κ of 1.6 to 1.8 times the measured one, though two of LaLuO₃ had a third too little. So a rise in κ that comes from adding either may not be real.", "atoms_in_the_cell": {"O": 70, "Ta": 20, "Zr": 10}, "density_g_per_cm3": 7.077, "youngs_modulus_gpa": 89.506, "mean_coordination": 5.733, "mean_bond_length_angstrom": 2.014, "formation_energy_ev_per_atom": -3.207, "static_dielectric_constant": 23.31, "refractive_index": 2.149, "tauc_gap_ev": 4.806, "bulk_modulus_gpa": 65.569, "shear_modulus_gpa": 35.17, "electronic_dielectric_constant": 4.433, "hse06_gap_between_levels_at_gamma_ev": 4.876, "failures": [], "structure_from_the_learned_potential": {"cubic_cell_side_angstrom": 11.06, "positions_angstrom": {"O": [[8.708, 8.124, 1.619], [2.357, 9.752, 7.666], [8.803, 8.77, 5.126], [2.172, 9.77, 1.8], [3.145, 0.705, 0.306], [5.742, 6.521, 6.021], [1.986, 8.286, 9.809], [0.802, 6.397, 8.732], [1.474, 4.539, 2.594], [3.016, 7.146, 6.804], [1.839, 1.583, 2.299], [1.809, 7.201, 1.669], [5.086, 5.572, 1.408], [0.033, 8.552, 3.563], [5.851, 8.958, 5.73], [9.793, 1.59, 9.625], [0.204, 8.805, 0.312], [4.388, 8.447, 3.275], [9.533, 0.279, 4.442], [6.474, 1.0, 5.288], [4.176, 3.157, 6.786], [8.224, 2.449, 0.969], [6.232, 3.873, 5.454], [3.193, 3.534, 1.221], [9.755, 6.893, 10.396], [10.892, 0.044, 7.262], [7.191, 10.008, 3.083], [0.166, 5.323, 5.89], [10.517, 10.782, 2.269], [3.842, 9.822, 10.266], [7.009, 7.253, 3.631], [8.261, 2.565, 3.899], [2.576, 9.186, 4.978], [4.514, 0.115, 2.671], [11.049, 2.61, 4.51], [10.919, 2.983, 7.766], [2.402, 6.8, 3.97], [4.397, 5.472, 4.051], [4.091, 0.207, 6.031], [5.933, 10.408, 0.481], [8.698, 10.556, 0.317], [7.62, 8.282, 10.057], [8.085, 10.908, 6.828], [4.388, 2.593, 3.577], [5.716, 8.086, 1.069], [4.402, 3.976, 9.542], [0.387, 4.819, 0.069], [4.842, 7.053, 9.432], [10.072, 4.803, 3.346], [2.009, 1.457, 7.35], [6.778, 1.3, 9.74], [2.048, 4.388, 7.884], [1.305, 0.285, 4.599], [8.341, 5.78, 5.604], [0.205, 8.298, 6.838], [1.659, 2.531, 9.783], [6.824, 5.062, 8.15], [6.845, 5.835, 10.692], [5.76, 10.225, 8.702], [0.938, 0.02, 9.981], [2.988, 5.884, 11.037], [9.761, 9.399, 9.071], [5.241, 1.941, 0.646], [9.402, 5.197, 8.141], [7.756, 4.835, 2.055], [8.482, 2.743, 6.682], [10.627, 2.536, 1.864], [4.147, 1.331, 8.812], [2.409, 3.948, 5.021], [8.081, 7.803, 7.43]], "Ta": [[4.931, 0.599, 10.317], [2.331, 10.907, 6.175], [1.728, 7.947, 7.839], [0.247, 1.077, 3.252], [3.834, 1.762, 1.89], [7.322, 7.431, 5.516], [4.322, 3.8, 4.962], [8.257, 1.302, 5.445], [8.337, 1.197, 10.7], [2.037, 9.951, 10.959], [0.651, 4.325, 4.304], [0.17, 4.828, 7.677], [0.376, 1.298, 8.552], [8.958, 3.519, 2.502], [3.211, 2.996, 8.382], [9.43, 8.81, 10.832], [1.82, 8.524, 3.267], [4.813, 5.525, 10.528], [7.558, 4.414, 6.605], [5.563, 9.657, 2.317]], "Zr": [[5.935, 10.635, 6.719], [9.215, 9.468, 3.216], [1.239, 3.206, 0.694], [0.889, 6.744, 10.877], [4.15, 7.426, 5.091], [5.67, 8.738, 10.116], [8.093, 6.435, 9.123], [3.135, 5.675, 2.191], [9.556, 9.394, 7.089], [7.094, 6.648, 1.694]]}}, "structure_relaxed_by_dft": {"cubic_cell_side_angstrom": 10.986, "positions_angstrom": {"O": [[8.603, 8.102, 1.617], [2.403, 9.68, 7.699], [8.699, 8.736, 5.121], [2.065, 9.772, 1.86], [3.102, 0.709, 0.289], [5.688, 6.461, 6.054], [1.927, 8.223, 9.782], [0.797, 6.343, 8.704], [1.514, 4.522, 2.474], [3.001, 7.02, 6.814], [1.868, 1.617, 2.324], [1.824, 7.207, 1.65], [5.085, 5.448, 1.427], [10.982, 8.494, 3.549], [5.733, 8.929, 5.724], [9.66, 1.547, 9.404], [0.153, 8.782, 0.345], [4.173, 8.364, 3.243], [9.541, 0.219, 4.54], [6.376, 1.019, 5.265], [4.26, 3.145, 6.711], [8.225, 2.741, 0.736], [6.33, 3.869, 5.376], [3.246, 3.488, 1.154], [9.686, 6.871, 10.333], [0.001, 0.002, 7.15], [7.126, 10.039, 3.093], [0.233, 5.338, 5.821], [10.349, 10.778, 2.252], [3.778, 9.694, 10.269], [6.796, 7.358, 3.613], [8.289, 2.398, 3.733], [2.498, 9.053, 5.06], [4.437, 0.055, 2.677], [0.037, 2.647, 4.474], [10.865, 2.988, 7.684], [2.281, 6.666, 3.987], [4.414, 5.481, 4.024], [3.98, 0.222, 5.984], [5.885, 10.28, 0.519], [8.604, 10.592, 0.302], [7.529, 8.201, 10.048], [7.988, 10.865, 6.816], [4.544, 2.597, 3.499], [5.57, 7.961, 1.094], [4.398, 3.831, 9.496], [0.371, 4.754, 0.016], [4.901, 6.878, 9.339], [10.081, 4.784, 3.235], [2.014, 1.497, 7.278], [6.699, 1.279, 9.599], [2.088, 4.366, 7.788], [1.307, 0.226, 4.52], [8.294, 5.804, 5.479], [0.2, 8.239, 6.809], [1.654, 2.494, 9.666], [6.803, 4.96, 8.129], [6.863, 5.716, 10.693], [5.685, 10.103, 8.693], [0.879, 0.033, 9.937], [3.004, 5.837, 10.965], [9.64, 9.378, 9.006], [5.269, 1.839, 0.655], [9.316, 5.189, 7.956], [7.587, 4.824, 2.338], [8.516, 2.726, 6.572], [10.577, 2.5, 1.792], [4.132, 1.243, 8.695], [2.485, 3.867, 4.891], [7.999, 7.751, 7.4]], "Ta": [[4.871, 0.527, 10.241], [2.217, 10.801, 6.164], [1.727, 7.898, 7.81], [0.24, 1.106, 3.238], [3.849, 1.752, 1.902], [7.235, 7.417, 5.516], [4.439, 3.789, 4.897], [8.185, 1.28, 5.389], [8.247, 1.295, 10.564], [1.964, 9.891, 10.944], [0.745, 4.362, 4.233], [0.214, 4.818, 7.6], [0.398, 1.313, 8.503], [8.901, 3.531, 2.429], [3.225, 2.934, 8.251], [9.302, 8.823, 10.78], [1.798, 8.456, 3.289], [4.806, 5.375, 10.482], [7.638, 4.424, 6.581], [5.509, 9.546, 2.348]], "Zr": [[5.806, 10.626, 6.706], [9.134, 9.432, 3.221], [1.268, 3.168, 0.678], [0.83, 6.705, 10.83], [4.091, 7.355, 5.109], [5.56, 8.61, 10.071], [8.028, 6.375, 9.089], [3.156, 5.679, 2.179], [9.498, 9.382, 7.02], [7.019, 6.593, 1.717]]}}, "run_times": ["melt and quench on the learned potential PET-MAD-S 1.6 (with VASP's single points, to correct its pressure), 6 runs (97 to 100 atoms): 3,324 to 7,457 s each on 4 vCPUs (AMD EPYC, Intel Xeon).", "r²SCAN+rVV10 relaxation in VASP, 6 runs (97 to 100 atoms): 479 to 2,809 s each on 16 vCPUs (AMD EPYC, Intel Xeon).", "r²SCAN response to a field in VASP, 4 runs (100 atoms): 1,659 to 3,192 s each on 16 vCPUs (AMD EPYC).", "r²SCAN+rVV10 force constants in VASP, 4 runs (100 atoms): 676 to 943 s each on 16 vCPUs (AMD EPYC).", "r²SCAN+rVV10 elastic constants in VASP, 6 runs (97 to 100 atoms): 937 to 1,542 s each on 16 vCPUs (AMD EPYC, Intel Xeon).", "HSE06 levels in VASP, 4 runs (100 atoms): 219 to 404 s each on 16 vCPUs (AMD EPYC).", "r²SCAN optical spectrum in VASP, 4 runs (100 atoms): 920 to 1,114 s each on 16 vCPUs (AMD EPYC)."]}